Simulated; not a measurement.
{"formula": "Na4MgU3N8", "space_group": "R-3m", "property": "orbital make-up of the electronic states", "method": {"name": "r²SCAN, with Löwdin's projections of the states", "program": "our DFT code", "known_error": "In our tests on 61 crystals, our DFT code and VASP agreed within 0.05 eV on a centre and 1 point on a share nine times in ten, but another choice of orbitals often changes a share by 10 to 60% of itself, and typically moves a centre by 0.1 eV, or by 0.3 for an early metal's d and 0.7 for a metal's p."}, "notes": ["Our DFT code projects the states on free atoms' orbitals, made orthogonal by Löwdin's method, and our own script averages over energy, so counts and shares are approximate.", "A shell's centre is the mean energy of the middle 80% of its filled states, over all its element's atoms, and its marks are the means around their 10% and 90% points. Its count includes its share of the bonds, so a formally empty shell has one too.", "What a shell has below the lowest energy that is counted, as in the 2s bands of N, O and F, is left out, so its count can be short.", "Energies are from the valence-band top, and states are counted down to −12 eV. A shell may have gaps between its marks, so its centre is a mean and needn't be a level. Weight in a distant band can pull a mark far out, and the centre too.", "In reality the 5f states of U are much changed by spin–orbit coupling and by correlation, which are left out, so their figures are only a rough guide.", "The shares of the highest filled and the lowest empty state are means over any states that are degenerate with them. Those within 0.3 eV can differ, since a flatter band nearby can outweigh that state.", "The rest of the states lies in shells that aren't named, such as most elements' outer s, or in no orbital, as between the atoms. Most metals' empty p shells aren't projected on, so their neighbours' counts and shares take in part of that weight.", "The d shell of U is wide enough to take in part of the neighbours' states, so its weight in the filled states can be too high.", "The remaining notes are on the crystal's structure and ground state.", "In our tests against measurement, r²SCAN bound U₂N₃ too strongly, by 0.12 to 0.15 eV per atom, though it had UN's formation energy right.", "The gap in r²SCAN is typically 20 to 30% too narrow, by our tests.", "With spin–orbit coupling a gap in r²SCAN is usually too narrow, so it needn't be nearer the real one than the gap without."], "values": {"filled_shells": {"U 6d": {"electrons_per_atom": 2.1, "centre_eV": -2.78, "lower_mark_eV": -6.5, "upper_mark_eV": -0.9}, "U 5f": {"electrons_per_atom": 2.6, "centre_eV": -1.3, "lower_mark_eV": -3.5, "upper_mark_eV": -0.3}, "N 2p": {"electrons_per_atom": 3.9, "centre_eV": -1.78, "lower_mark_eV": -3.4, "upper_mark_eV": -0.3}}, "shares_within_0.3_eV_of_the_valence_band_top_percent": {"N 2p": 70, "U 5f": 21, "U 6d": 2, "the rest": 7}, "shares_within_0.3_eV_of_the_conduction_band_bottom_percent": {"U 5f": 95, "N 2p": 2, "U 6d": 1, "the rest": 2}, "shares_of_the_highest_filled_state_percent": {"N 2p": 82, "U 5f": 12, "U 6d": 1, "the rest": 5}, "shares_of_the_lowest_empty_state_percent": {"U 5f": 96, "N 2p": 2, "the rest": 2}}, "structure": {"cell": {"a": 6.846, "c": 16.706}, "sites": [["Na", "3a", 0, 0, 0], ["Na", "9e", 0.5, 0, 0], ["Mg", "3b", 0, 0, 0.5], ["U", "9d", 0.5, 0, 0.5], ["N", "6c", 0, 0, 0.2303], ["N", "18h", 0.1546, 0.8454, 0.1054]], "relaxed_in": "r²SCAN", "starting_structure": "a calculated one from the Alexandria database"}, "ground_state": {"method": "r²SCAN", "program": "our DFT code", "energy_above_hull_meV_per_atom": 0, "magnetic_order": "none"}, "run_times": {"this_property": ["Our DFT code, r²SCAN single point with density of states (16 atoms, 5×5×5 k-mesh, 10×10×10 k-mesh for the density of states): 25 s on 16 vCPUs (Intel Xeon)."]}}